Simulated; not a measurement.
{"formula": "Ag4GeO4", "space_group": "P-1", "property": "electric field gradients and quadrupole couplings", "method": {"name": "r²SCAN", "program": "dft", "known_error": "In our tests on 74 crystals, 83 quadrupole couplings of various elements lay typically 10% from the measured ones, and within 25% four times in five, though small ones can be far off."}, "notes": ["The gradients are for atoms at rest. Vzz is the tensor's principal value of largest size. A coupling is the size of eQVzz/h, for the isotope's tabulated quadrupole moment Q (Stone, IAEA, INDC(NDS)-0833, 2021). A site's number counts its element's sites in the structure's order.", "The remaining notes are on the crystal's structure and ground state.", "A real form can lie above another if it is made at high pressure or temperature. DFT can also misrank two forms, as r²SCAN puts rutile above anatase, and hcp Co above bcc.", "r²SCAN puts Cu's and Ag's filled d levels too high, so such a compound's gap is typically 0.8 to 1.5 eV too narrow, and can close."], "caution": "Some of these results are doubtful; see the notes after them.", "values": {"sites": {"Ag1": {"Vzz_1e21_V_per_m2": -5.56, "asymmetry": 0.9}, "Ag2": {"Vzz_1e21_V_per_m2": -13.6, "asymmetry": 0.39}, "Ag3": {"Vzz_1e21_V_per_m2": -13.3, "asymmetry": 0.62}, "Ag4": {"Vzz_1e21_V_per_m2": 10.8, "asymmetry": 0.58}, "Ag5": {"Vzz_1e21_V_per_m2": 14.5, "asymmetry": 0.47}, "Ag6": {"Vzz_1e21_V_per_m2": -14.6, "asymmetry": 0.47}, "Ag7": {"Vzz_1e21_V_per_m2": 12.1, "asymmetry": 0.82}, "Ag8": {"Vzz_1e21_V_per_m2": -11.7, "asymmetry": 0.75}, "Ge1": {"Vzz_1e21_V_per_m2": -1.87, "asymmetry": 0.99, "isotope": "73Ge", "quadrupole_coupling_size_MHz": 8.85, "highest_NQR_line_MHz": 1.35}, "Ge2": {"Vzz_1e21_V_per_m2": -2.61, "asymmetry": 0.73, "isotope": "73Ge", "quadrupole_coupling_size_MHz": 12.4, "highest_NQR_line_MHz": 1.97}, "O1": {"Vzz_1e21_V_per_m2": 6.24, "asymmetry": 0.92, "Vzz_axis": "at 12° to its shortest bond (to Ge)", "isotope": "17O", "quadrupole_coupling_size_MHz": 3.86, "highest_NQR_line_MHz": 1.04}, "O2": {"Vzz_1e21_V_per_m2": 6.61, "asymmetry": 0.7, "Vzz_axis": "towards a neighbouring Ge", "isotope": "17O", "quadrupole_coupling_size_MHz": 4.09, "highest_NQR_line_MHz": 1.14}, "O3": {"Vzz_1e21_V_per_m2": 6.52, "asymmetry": 0.26, "Vzz_axis": "towards a neighbouring Ge", "isotope": "17O", "quadrupole_coupling_size_MHz": 4.03, "highest_NQR_line_MHz": 1.19}, "O4": {"Vzz_1e21_V_per_m2": 6.45, "asymmetry": 0.42, "Vzz_axis": "towards a neighbouring Ge", "isotope": "17O", "quadrupole_coupling_size_MHz": 3.99, "highest_NQR_line_MHz": 1.16}, "O5": {"Vzz_1e21_V_per_m2": 7.39, "asymmetry": 0.83, "Vzz_axis": "towards a neighbouring Ge", "isotope": "17O", "quadrupole_coupling_size_MHz": 4.57, "highest_NQR_line_MHz": 1.24}, "O6": {"Vzz_1e21_V_per_m2": 7.07, "asymmetry": 0.4, "Vzz_axis": "towards a neighbouring Ge", "isotope": "17O", "quadrupole_coupling_size_MHz": 4.38, "highest_NQR_line_MHz": 1.28}, "O7": {"Vzz_1e21_V_per_m2": 5.65, "asymmetry": 0.39, "Vzz_axis": "towards a neighbouring Ge", "isotope": "17O", "quadrupole_coupling_size_MHz": 3.5, "highest_NQR_line_MHz": 1.02}, "O8": {"Vzz_1e21_V_per_m2": 5.4, "asymmetry": 0.38, "Vzz_axis": "towards a neighbouring Ge", "isotope": "17O", "quadrupole_coupling_size_MHz": 3.34, "highest_NQR_line_MHz": 0.976}}}, "structure": {"cell": {"a": 6.475, "b": 8.466, "c": 10.089, "alpha": 107.22, "beta": 93.4, "gamma": 95.39}, "sites": [["Ag", "2i", 0.0191, 0.0161, 0.2485], ["Ag", "2i", 0.0509, 0.4227, 0.8603], ["Ag", "2i", 0.0892, 0.3634, 0.3703], ["Ag", "2i", 0.2273, 0.8226, 0.9143], ["Ag", "2i", 0.3229, 0.1823, 0.5268], ["Ag", "2i", 0.4128, 0.6016, 0.6686], ["Ag", "2i", 0.4436, 0.6525, 0.1618], ["Ag", "2i", 0.48, 0.9649, 0.7439], ["Ge", "2i", 0.199, 0.7699, 0.4412], ["Ge", "2i", 0.2771, 0.2483, 0.0603], ["O", "2i", 0.0478, 0.347, 0.5786], ["O", "2i", 0.0824, 0.355, 0.1543], ["O", "2i", 0.2214, 0.9519, 0.5868], ["O", "2i", 0.2222, 0.2203, 0.8826], ["O", "2i", 0.2422, 0.8248, 0.2898], ["O", "2i", 0.2802, 0.0578, 0.0984], ["O", "2i", 0.3866, 0.6385, 0.4661], ["O", "2i", 0.4801, 0.6243, 0.8881]], "relaxed_in": "r²SCAN", "starting_structure": "a measured one from the Crystallography Open Database"}, "ground_state": {"method": "r²SCAN", "program": "dft", "energy_above_hull_meV_per_atom": 17, "magnetic_order": "none"}, "notes_on_the_results": {"notes": ["By Löwdin's projections, O2's p orbital along the axis of Vzz holds 1.58 electrons, and the two across it 1.76 each on average; O5's p orbital along the axis of Vzz holds 1.57 electrons, and the two across it 1.77 each on average; O6's p orbital along the axis of Vzz holds 1.57 electrons, and the two across it 1.76 each on average. These counts move charge from anions to cations, so they compare only between sites with like neighbours, and to about 0.03 electron. In our tests an imbalance of under 0.2 electron followed the gradient poorly.", "Where the asymmetry is near 1, Vzz's sign and axis say little.", "The remaining notes are on the crystal's structure and ground state.", "The crystal lies 17 meV per atom above another structure of this formula, one built by analogy in space group P4_2/n."]}, "run_times": {"this_property": ["r²SCAN single point with electric field gradients (36 atoms, 90 k-points): 44 s on 16 vCPUs (AMD EPYC).", "r²SCAN single point (36 atoms, 90 k-points): 56 s on 16 vCPUs (AMD EPYC).", "Together these used 27 vCPU-minutes."]}}